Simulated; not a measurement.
{"material": "amorphous B₄₃Al₃₂Si₂₅ oxide", "nominal_atomic_percent": {"Al": 12.19, "B": 16.38, "O": 61.9, "Si": 9.52}, "how_its_cells_were_made": "The learned potential PET-MAD-S 1.6 cooled 6 melts of about 98 atoms (starting temperature 3800 to 4300 K) at 100 to 120 K/ps, with its pressure corrected to DFT's, to 45% of their starting temperature, and then to 300 K in a few ps. VASP, in r²SCAN+rVV10 without spin, then relaxed each glass's atoms and volume at 0 K. Springs kept the hot anions from pairing. So fast a quench leaves more disorder than a real glass has, and the composition may really crystallise or unmix.", "cell": "Number 2 of 6. One cell's values scatter about the glass's.", "atoms_in_the_cell": {"Al": 12, "B": 16, "O": 62, "Si": 10}, "structure": {"method": "A learned potential's quench, last relaxed in r²SCAN+rVV10 by our DFT code.", "cubic_cell_side_angstrom": 10.94, "positions_angstrom": {"Al": [[3.77, 0.83, 2.52], [8.56, 3.75, 0.64], [9.29, 9.53, 0.69], [0.78, 9.76, 7.25], [10.87, 4.42, 7.03], [6.15, 5.09, 8.05], [8.87, 6.63, 1.79], [6.46, 8.97, 10.32], [10.77, 5.66, 4.52], [7.9, 3.15, 6.84], [7.88, 10.7, 8.74], [0.89, 10.13, 1.65]], "B": [[6.09, 2.17, 8.75], [1.09, 9.75, 10.17], [0.38, 2.93, 4.72], [1.78, 5.26, 1.31], [5.98, 3.93, 2.0], [8.03, 2.58, 2.98], [1.27, 7.43, 2.68], [2.74, 0.85, 6.54], [9.08, 10.31, 6.08], [6.97, 0.66, 6.1], [6.59, 7.98, 7.76], [4.69, 0.37, 4.99], [9.8, 4.11, 2.96], [7.29, 8.51, 3.04], [1.65, 1.49, 3.33], [8.3, 5.71, 5.93]], "O": [[0.61, 4.8, 8.57], [9.34, 0.76, 8.82], [1.27, 4.69, 0.2], [6.86, 6.74, 8.14], [1.92, 0.39, 2.55], [2.74, 4.64, 2.09], [0.15, 4.01, 3.85], [3.19, 0.51, 9.36], [4.07, 0.73, 0.88], [4.94, 0.37, 3.65], [6.64, 3.23, 8.05], [8.14, 5.48, 0.56], [9.68, 5.61, 3.05], [3.63, 4.46, 4.65], [9.44, 3.24, 7.75], [1.11, 9.4, 8.92], [1.32, 8.73, 2.54], [8.06, 1.25, 2.92], [3.29, 6.87, 5.57], [4.71, 5.12, 7.04], [4.86, 9.6, 10.45], [5.01, 3.3, 2.72], [5.99, 8.25, 6.55], [0.57, 1.72, 4.05], [7.43, 4.82, 6.47], [7.48, 1.87, 5.79], [7.96, 9.98, 10.56], [1.32, 8.41, 6.29], [1.59, 0.3, 6.89], [10.93, 10.01, 0.04], [8.42, 2.84, 10.18], [6.53, 8.75, 4.14], [7.87, 10.67, 6.71], [4.9, 2.47, 9.35], [2.82, 2.31, 3.26], [9.14, 10.46, 4.7], [6.43, 7.43, 0.13], [2.51, 3.14, 9.46], [10.02, 9.81, 6.83], [5.58, 6.24, 4.75], [7.23, 3.25, 1.92], [9.68, 7.91, 1.05], [10.08, 10.62, 2.15], [1.37, 6.51, 1.67], [7.52, 7.26, 2.66], [0.45, 3.07, 6.02], [0.03, 2.63, 9.89], [5.76, 5.11, 1.41], [9.91, 3.6, 1.68], [9.61, 5.29, 5.87], [8.0, 6.93, 5.44], [7.89, 9.63, 2.43], [2.21, 9.92, 0.14], [6.91, 9.06, 8.58], [1.04, 6.92, 4.01], [5.7, 0.27, 5.9], [0.95, 5.7, 6.02], [3.35, 1.9, 7.21], [3.37, 0.43, 5.37], [6.6, 0.94, 8.72], [8.76, 3.41, 3.75], [6.05, 5.02, 9.81]], "Si": [[9.55, 2.3, 9.16], [1.72, 7.08, 5.63], [6.47, 7.52, 5.2], [3.46, 2.02, 8.83], [4.33, 5.62, 5.59], [1.1, 3.85, 9.76], [6.52, 5.85, 0.12], [3.69, 10.64, 10.65], [8.82, 10.78, 3.17], [3.53, 3.83, 3.19]]}}, "density": {"method": "The volume that VASP's r²SCAN+rVV10 gave after the learned potential's quench.", "known_error": "It was 4% from the measured density (root mean square) in 45 oxide glasses and dense films.", "g_per_cm3": 2.24}, "thermal_conductivity": {"method": "Calculated by the harmonic theory of Allen and Feldman, in r²SCAN+rVV10 without spin, by our plane-wave PAW DFT code. That relaxed the cell's atoms again at its volume, to 0.003 eV/Å, and found its force constants by perturbation theory, at 500 eV and Γ. They were interpolated to 4×4×4 wavevectors, with the long-ranged forces of the Born charges. A mode's diffusivity sums its couplings to the others by the heat flux, and we gave that sum's delta function a Gaussian's standard deviation of 1.7 meV, which is four spacings of the lower half of the modes. The modes have Bose–Einstein statistics, and the structure is frozen at every temperature. Anharmonicity, the long free paths of sound waves, any electrons' heat and a film's interfaces are left out.", "known_error": "It usually reads low, and it failed its check on films. For about 55 bulk oxide glasses at room temperature, it gave a median 0.8 of the measured value, and 0.65 to 1.1 for eight in ten. About a quarter of those were measured as diffusivities, which we multiplied by our own heat capacities. For 19 oxide and nitride films the median was 0.8 too, but that range was 0.5 to 1.6, and it predicted the changes between one laboratory's films no better than assuming none. In–Zn and In–Ga–Zn oxides read 0.45 to 0.75, and no oxide of Hf or Zr could be checked. Other temperatures are nearly unchecked, and the cold values can be much lower still, as Si₃N₄'s was at 100 K.", "at_300_k_w_per_m_k": 0.877, "along_x_y_and_z_at_300_k_w_per_m_k": [0.879, 0.83, 0.921], "by_temperature_w_per_m_k": {"100 K": 0.433, "150 K": 0.601, "200 K": 0.722, "250 K": 0.81, "300 K": 0.877, "400 K": 0.968, "500 K": 1.03, "600 K": 1.07}}, "dielectric_response": {"method": "Perturbation theory in r²SCAN+rVV10 by our DFT code, on a shifted 2×2×2 mesh, with the ions' part from the harmonic modes at Γ. One soft mode can dominate that part in a cell.", "known_error": "These weren't themselves checked against measurements. In 356 oxide cells both constants were a median 2% above those of a method in VASP, whose static constant erred by about 25% against measured oxides. That one was 1.6 to 1.8 times too high for five of nine films with much La or Zr, and only 0.4 to 0.6 of the four highest measured constants, those of Nb₂O₅, SrTa₂O₆, LaLuO₃ and a bismuth borate.", "electronic_dielectric_constant": 2.27, "static_dielectric_constant": 4.55, "mean_born_charges_e": {"Al": 2.75, "B": 2.21, "O": -1.62, "Si": 3.21}}, "run_times": ["r²SCAN+rVV10 relaxation, perturbation theory with a field and Allen–Feldman sums in our DFT code (100 atoms): 359 s on 16 vCPUs (AMD EPYC)."]}